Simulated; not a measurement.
{"formula": "MgBeSi2P4", "space_group": "I-4", "property": "point defect", "of": {"defect": "Mg on Be's site"}, "method": {"name": "r²SCAN supercell at one k-point, searched from several starting structures in PBEsol, corrected for its size, and set against HSE06's band edges", "program": "VASP 6.6.1, with our DFT code for the band edges and the permittivity, and pydefect 0.10.1 for the correction", "known_error": "This sort of defect wasn't checked systematically, but donors' levels deeper than 0.1 eV were 0.4 eV from measured ones on average, and anion vacancies' 0.6 eV; formation energies were 0.5 eV off for Schottky and Frenkel pairs, nearly all in halides, and a like calculation of neutral oxygen vacancies was 0.8 eV off."}, "notes": ["Charges from +2 to −2 were calculated, in a supercell of 48 atoms whose images lie 10.0 Å apart. There, at one mean-value k-point, away from Γ, VASP relaxed 13 defect structures with PBEsol, and then, with r²SCAN, the best at each charge that the defect held. A relaxation stops, often at its first step in the second functional, once it is predicted to gain under 4 meV more in the first or 8 meV in the second, and that gain is counted. One that runs out of steps may have up to 50 meV left. The size correction (after Kumagai and Oba) uses a static permittivity of 10.1 to 10.4 by axis.", "An electron that might trap itself beside it wasn't sought. Only the nearest neighbours are listed, so longer bonds may be left out.", "The remaining notes are on the crystal's structure and ground state.", "The gap in r²SCAN is typically 20 to 30% too narrow, by our tests."], "caution": "Some of these results are doubtful; see the notes after them.", "structure": {"cell": {"a": 5.368, "c": 10.417}, "sites": [["Mg", "2a", 0, 0, 0], ["Be", "2c", 0, 0.5, 0.25], ["Si", "2b", 0, 0, 0.5], ["Si", "2d", 0, 0.5, 0.75], ["P", "8g", 0.2288, 0.2354, 0.3657]], "relaxed_in": "r²SCAN", "starting_structure": "a calculated one from the Open Quantum Materials Database"}, "values": {"host_band_gap_eV": 1.98, "stable_charges": [0], "transition_levels": [], "formation_energy_with_fermi_level_at_valence_band_top_eV": {"0": -0.12}, "formation_energy_with_fermi_level_in_mid_gap_eV": -0.12, "growth_for_these_energies": {"favours_the_defect": "most", "chemical_potentials_from_elements_at_0_K_eV": {"Mg": -1.01, "Be": -0.71}, "in_equilibrium_with": ["the phases into which the crystal would decompose, in its place", "solid BeSiP₂ from the Materials Project", "solid MgSiP₂ from the Materials Project"]}}, "ground_state": {"method": "r²SCAN", "program": "our DFT code", "energy_above_hull_meV_per_atom": 54, "magnetic_order": "none"}, "notes_on_the_results": {"notes": ["Its formation energy is below zero at every Fermi level, so either the crystal takes up this defect in bulk, or a competing phase that would limit it isn't listed.", "Aligned by the mean electrostatic potential, HSE06's valence-band top lies 0.33 eV below r²SCAN's, and its conduction-band bottom 0.07 eV above r²SCAN's, whose gap is 1.58 eV with the supercell's settings. Unless it is said below, a deep level stays put while those edges move, so its depth changes by that edge's shift.", "The defect is neutral at every Fermi level, with no level in the gap.", "At a charge of 0, it has 4 P at 2.47 Å, where Be had 4 P at 2.23 Å.", "These energies put the crystal 54 meV per atom above its competing phases of other formulas, so it is taken as level with them, which narrows the chemical potentials' range or fixes them.", "With the Fermi level at the valence-band top, the formation energy is 1.58 eV at a charge of +2. By these runs that charge is never stable, and in a larger cell the defect may not keep it.", "No growth is in equilibrium with so unstable a crystal. Its own atoms' chemical potentials are on average 0.05 eV higher than those that are used, and one element's may be many times that, which would shift the formation energies, but not the levels."]}, "run_times": {"this_property": ["Our DFT code, r²SCAN single point (8 atoms, 75 k-points): 4 s on 4 vCPUs (Intel Xeon 6975P-C).", "Our DFT code, HSE06 single point with band energies (8 atoms, 75 k-points, bands at 4 k-points): 44 s on 16 vCPUs (Intel Xeon).", "Our DFT code, r²SCAN single point with band energies (8 atoms, 128 k-points, bands at 4 k-points): 4 s on 4 vCPUs (AMD EPYC 9R45).", "Our DFT code, r²SCAN DFPT Γ-point phonons, permittivity and Born charges with their ground state (8 atoms, 5×5×5 k-mesh, further k-points of its own for the field's response): 52 s on 4 vCPUs (Intel Xeon 6975P-C).", "pydefect, finite-size charge corrections, 14 runs: 2 to 3 s each on 4 vCPUs (AMD EPYC), summing to 39 s.", "Its runs, timed or not, include those on the perfect crystal, and any on an element, but not those behind its hull of competing phases."]}}